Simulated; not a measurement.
{"formula": "Sr5Nb4O15", "space_group": "P-3c1", "property": "pair of antisites", "of": {"defect": "Nb and Sr on each other's sites", "charge": 0}, "method": {"name": "r²SCAN supercell, relaxed in a fixed cell", "program": "dft", "known_error": "It wasn't checked against measurement; in our tests larger cells changed it by up to 0.52 eV, and may change it by more where the two atoms aren't neighbours or leave their sites."}, "notes": ["Two nearby atoms of unlike elements, from among Nb and Sr, were exchanged in a supercell of 144 atoms that repeats every 9.8 Å, and all atoms were relaxed in the fixed cell.", "Only the neutral defect was calculated, though in a crystal with a gap a charged one may cost less.", "An element's sites are numbered in the order in which the structure lists them.", "The remaining notes are on the crystal's structure and ground state.", "In a wide-gap oxide of Ti, V, Nb, Ta, Mo or W, the gap in r²SCAN is typically 0 to 15% below the measured edge of absorption, by our tests."], "values": {"energy_to_exchange_two_nearby_atoms_eV": 3.3}, "structure": {"cell": {"a": 5.671, "c": 22.955}, "sites": [["Sr", "2a", 0, 0, 0.25], ["Sr", "4d", "1/3", "2/3", 0.0297], ["Sr", "4d", "1/3", "2/3", 0.3584], ["Nb", "4c", 0, 0, 0.0906], ["Nb", "4d", "1/3", "2/3", 0.1972], ["O", "6f", 0.4571, 0, 0.25], ["O", "12g", 0.1025, 0.3322, 0.4444], ["O", "12g", 0.12, 0.3321, 0.6539]], "relaxed_in": "r²SCAN", "starting_structure": "a measured one from the Crystallography Open Database"}, "ground_state": {"method": "r²SCAN", "program": "dft", "energy_above_hull_meV_per_atom": 0, "magnetic_order": "none"}, "notes_on_the_results": {"notes": ["The cheapest pair is Nb2–Sr3 (3.51 Å), whose exchange takes 3.30 eV.", "The mean distance to the atoms that were nearest to each site goes from 1.99 to 2.39 Å with Sr on Nb2's site (6 O) and from 2.59 to 2.02 Å with Nb on Sr3's site (6 O, which end at 1.87 to 2.20 Å). The distances that shorten by 0.4 Å or more, to under 3.6 Å, are 3 Nb–O from 2.59 to 1.91 Å, 1 Nb–O from 2.59 to 2.02 Å, 1 Nb–O from 2.59 to 2.15 Å, 1 Nb–Sr from 3.93 to 3.52 Å, 1 O–Sr from 3.30 to 2.71 Å, 1 O–Sr from 4.09 to 3.37 Å and 11 more, which may include new bonds. In all, 1 Nb and 6 O move by 0.6 to 1.0 Å.", "The crystal's gap in r²SCAN is 3.42 eV, and the swap leaves no level deep in it, and no free electrons or holes. Its filled levels lie up to about 0.1 eV above the valence band.", "A learned potential (PET-OMat) finds the crystal itself ready to distort, which may be its own error, so DFT started from the undistorted crystal. Other minima weren't looked for, and one may be lower. Also relaxed: Nb2–Sr1 (3.49 Å), 0.89 eV higher; Nb2–Sr3 (3.70 Å), 1.11 eV higher; Nb2–Sr2 (3.84 Å), 1.44 eV higher; Nb1–Sr2 (3.56 Å), 1.62 eV higher; Nb1–Sr3 (3.48 Å), 2.39 eV higher; Nb1–Sr1 (3.66 Å), 5.12 eV higher."]}, "run_times": {"this_property": ["Choice of a supercell: 2 s on 16 vCPUs (AMD EPYC).", "The learned potential PET-OMat, relaxations of a supercell with an antisite pair (144 atoms, 7 defect positions): 4.5 min on 16 vCPUs (AMD EPYC).", "r²SCAN relaxation in a fixed cell, 8 runs (144 atoms, 4 k-points): from 88 s (9 steps) to 3.2 min (12 steps) on 16 vCPUs (AMD EPYC), summing to 17 min.", "r²SCAN single point, 16 runs: from 11 s (48 atoms, 36 k-points) to 2.3 min (144 atoms, 12 k-points) on 16 vCPUs, summing to 18 min.", "r²SCAN single point (48 atoms, 12 k-points): 10 s on 4 vCPUs (AMD EPYC).", "Together these used 11 vCPU-hours.", "Its runs, timed or not, include those on the perfect crystal."]}}